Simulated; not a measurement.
{"formula": "In3CrO6", "space_group": "R-3", "property": "magnetic ground state among collinear orders", "method": {"name": "r²SCAN+U (U = 1 eV on Cr)", "program": "dft", "known_error": "On oxides and halides with a U in our tests, it told rightly whether a magnet has a net moment or is an antiferromagnet in 158 of 184, missed measured ordered moments by 0.3 μB on average, and gave an order to 10 of 11 that really have none. Its competing phases and elements may have used one too. Put on one zero, their energies agreed within 0.13 meV per atom in nine of ten, but about one magnetic run in fifty ended in another state."}, "notes": ["The moments are spins alone, and a site's is that within a sphere whose radius is about 0.4 of its atom's shortest bond.", "A label such as Cr1 counts that element's sites, in the structure's order.", "In our tests on oxides, the gap in r²SCAN with a U missed measured ones by 0.5 eV on average, and was about as often too wide as too narrow."], "caution": "Some of these results are doubtful; see the notes after them.", "structure": {"cell": {"a": 8.954, "c": 10.575}, "sites": [["In", "18f", 0.0421, 0.2667, 0.2069], ["Cr", "3a", 0, 0, 0], ["Cr", "3b", 0, 0, 0.5], ["O", "18f", 0.0245, 0.2046, 0.4031], ["O", "18f", 0.0269, 0.185, 0.8823]], "relaxed_in": "r²SCAN+U (U = 1 eV on Cr)", "starting_structure": "a calculated one from the Alexandria database"}, "values": {"magnetic_order": "ferrimagnetic", "kind_of_order_is_decided_in_this_method": false, "net_moment_μB_per_formula_unit": 0.0, "site_moments_μB": {"Cr1": 2.44, "Cr2": -2.48}, "list_of_orders": [{"order": "the ground state's order (spins opposed in all of the Cr1–Cr2 pairs at 5.29 Å, all at 5.46 Å and none of the Cr1–Cr1 pairs at 6.26 Å)", "energy_meV_per_magnetic_atom": -1.6}, {"order": "spins opposed in half of the Cr1–Cr2 pairs at 5.29 Å, half at 5.46 Å and 1/3 of the Cr1–Cr1 pairs at 6.26 Å", "energy_meV_per_magnetic_atom": -0.7}, {"order": "spins opposed in none of the Cr1–Cr2 pairs at 5.29 Å, 2/3 at 5.46 Å and 2/3 of the Cr1–Cr1 pairs at 6.26 Å", "energy_meV_per_magnetic_atom": -0.7}, {"order": "parallel spins", "energy_meV_per_magnetic_atom": 0}]}, "ground_state": {"method": "r²SCAN+U", "program": "dft", "energy_above_hull_meV_per_atom": 13}, "notes_on_the_results": {"notes": ["By their coarse meshes of k-points, the list's energies can be several meV off.", "The magnetic order is undecided, since the lowest states are too close to rank with confidence. One of them has a net moment of 1.5 μB per formula unit, and the values are for another. Its opposed Cr moments are equal, as in an antiferromagnet, and it counts as ferrimagnetic only because no symmetry relates their sites. Spins are opposed in all of the Cr1–Cr2 pairs at 5.29 Å and in all at 5.46 Å.", "This is the lowest state found from eight collinear starts. The list's distances and energies, per Cr, are from rougher runs with fewer k-points, on the structure relaxed from parallel spins. With the full k-points, and relaxed only where that promised a gain, this state lies 1.6 meV per Cr below parallel spins. Relaxing this order promised next to no gain, so its structure is the one to which the parallel start relaxed. In the rougher runs, an opposed order at −1.6 meV per Cr has a gap in r²SCAN+U that is 0.21 eV wider than parallel spins'. The list leaves out further states, from −0.7 up."]}}